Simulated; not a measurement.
{"formula": "Y2Mn12P7", "space_group": "P-6", "property": "magnetic moments under pressure", "method": {"name": "r²SCAN, from cells of slightly less and more volume with the shape and atoms relaxed, at 0 K", "program": "dft", "known_error": "In our tests of r²SCAN on three strongly magnetic metals, the net moment's fall with pressure was within 12% of the measured one in two of them, but three times too small in YFe₂, and in 29 crystals whose d ln m/d ln V was 1 or more, another meta-GGA found no magnetic order in half, and typically differed by a factor of two in the rest."}, "notes": ["r²SCAN can give V, Cr or Mn moments that are too large, or that the real metal lacks, and may then make it far too soft. In one test, on ten metals in which a third or more of the atoms were of those elements and had at least 1 μB, three bulk moduli were 24 to 43% below the measured ones, and the rest within 18%.", "The remaining notes are on the crystal's structure and ground state.", "r²SCAN can give a metal moments that are too large, or that the real one lacks, and can choose the wrong order.", "r²SCAN's large moments on Mn made several metals' volumes over 5% too large in our tests."], "caution": "The crystal's structure or ground state is in some doubt; see the notes after the results.", "structure": {"cell": {"a": 9.651, "c": 3.679}, "sites": [["Y", "1a", 0, 0, 0], ["Y", "1d", "1/3", "2/3", 0.5], ["Mn", "3j", 0.0984, 0.3821, 0], ["Mn", "3j", 0.3919, 0.2177, 0], ["Mn", "3k", 0.051, 0.7644, 0.5], ["Mn", "3k", 0.5358, 0.1047, 0.5], ["P", "1e", "2/3", "1/3", 0], ["P", "3j", 0.083, 0.6209, 0], ["P", "3k", 0.2489, 0.0445, 0.5]], "relaxed_in": "r²SCAN", "starting_structure": "a calculated one from the Alexandria database"}, "values": {"log_moment_slope_with_log_volume": 1.26, "hydrostatic_bulk_modulus_GPa": 88.3}, "ground_state": {"method": "r²SCAN", "program": "dft", "energy_above_hull_meV_per_atom": 0, "magnetic_order": "antiferromagnetic"}, "notes_on_the_results": {"notes": ["With 2% less and more volume (steps of 0.02 in ln V), and the shape and atoms relaxed, in the same magnetic order, the pressure changes by +1.82 and −1.71 GPa, which is a bulk modulus of 88.3 GPa. Each 1% of volume changes a by 0.32% and c by 0.36%.", "The integral of the spin density's size, which is 1.99 μB per atom, changes by −2.62% when squeezed and by +2.43% when stretched, so d ln m/d ln V is 1.26.", "The remaining notes are on the crystal's structure and ground state.", "A non-collinear magnetic order, of which none was calculated, is likely to be lower.", "In its magnetic order, a distortion strains the crystal by up to 0.2% and shifts atoms by up to 0.04 Å, which is averaged out in the structure that is given."]}, "run_times": {"this_property": ["r²SCAN relaxation in a fixed cell, 7 runs (42 atoms, 160 k-points, spin-polarised): from 5.5 min (3 steps) to 13 min (4 steps) on 16 vCPUs, summing to 62 min."]}}